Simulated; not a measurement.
{"material": "amorphous Ta₆₇Bi₂₁Al₆W₆ oxide", "nominal_atomic_percent": {"Al": 1.84, "Bi": 6.44, "O": 69.33, "Ta": 20.55, "W": 1.84}, "how_its_cells_were_made": "The learned potential PET-MAD-S 1.6 cooled 6 melts of about 98 atoms (starting temperature 3900 to 4300 K) at 87 to 94 K/ps, with its pressure corrected to DFT's, to 45% of their starting temperature, and then to 300 K in a few ps. VASP, in r²SCAN+rVV10 without spin, then relaxed each glass's atoms and volume at 0 K. Springs kept the hot anions from pairing. So fast a quench leaves more disorder than a real glass has, and the composition may really crystallise or unmix.", "cell": "Number 3 of 6. One cell's values scatter about the glass's.", "atoms_in_the_cell": {"Al": 2, "Bi": 7, "O": 69, "Ta": 21, "W": 1}, "structure": {"method": "A learned potential's quench, last relaxed in r²SCAN+rVV10 by our DFT code.", "cubic_cell_side_angstrom": 11.272, "positions_angstrom": {"Al": [[4.22, 8.22, 8.84], [10.88, 6.35, 4.01]], "Bi": [[8.51, 0.34, 4.64], [6.23, 11.07, 11.04], [2.79, 1.86, 6.16], [3.35, 2.07, 10.48], [0.23, 9.28, 1.98], [7.74, 4.77, 2.96], [0.56, 3.94, 8.72]], "O": [[3.32, 4.01, 5.58], [5.43, 8.87, 7.76], [10.48, 4.48, 1.35], [1.74, 5.64, 8.04], [10.64, 5.73, 9.96], [11.06, 7.37, 7.23], [3.92, 6.21, 3.37], [1.81, 4.36, 3.01], [6.0, 3.2, 9.72], [1.91, 9.56, 10.79], [6.51, 6.52, 2.29], [10.96, 9.99, 9.27], [10.25, 9.82, 6.29], [11.06, 2.29, 0.26], [6.99, 0.2, 7.38], [1.66, 8.9, 5.75], [8.94, 6.41, 1.36], [3.25, 6.47, 6.24], [3.91, 4.19, 9.31], [1.1, 6.3, 4.99], [2.34, 2.19, 1.37], [5.38, 4.98, 6.93], [1.31, 5.48, 0.62], [0.62, 0.25, 1.68], [4.33, 5.05, 0.59], [8.35, 7.28, 10.18], [7.74, 9.1, 6.04], [7.48, 5.19, 5.02], [10.56, 8.09, 11.14], [4.34, 6.45, 8.89], [8.83, 2.52, 4.56], [5.9, 3.67, 3.25], [11.23, 2.43, 2.82], [6.88, 4.64, 0.3], [7.27, 3.05, 7.24], [0.67, 3.14, 5.66], [3.85, 1.5, 3.4], [11.19, 9.56, 3.96], [8.87, 3.86, 10.04], [1.8, 0.27, 4.25], [5.11, 8.59, 1.54], [2.4, 3.16, 7.79], [7.38, 9.86, 9.69], [3.83, 11.25, 1.06], [6.7, 0.81, 3.46], [8.55, 2.22, 1.23], [1.94, 0.72, 9.62], [9.32, 4.65, 7.57], [5.86, 2.02, 0.85], [9.61, 10.94, 11.21], [8.17, 6.71, 7.28], [2.95, 7.47, 0.99], [7.54, 1.31, 9.94], [0.05, 7.0, 2.44], [5.07, 0.61, 9.47], [8.94, 8.91, 8.3], [2.36, 9.74, 2.33], [6.96, 5.38, 8.97], [1.46, 11.07, 7.16], [2.49, 8.57, 8.29], [9.39, 0.11, 2.75], [1.65, 3.52, 10.5], [4.44, 9.24, 10.26], [10.3, 4.67, 4.1], [10.7, 0.95, 5.15], [5.76, 6.93, 11.03], [4.72, 2.0, 7.23], [8.09, 9.06, 0.74], [9.65, 7.29, 4.77]], "Ta": [[7.46, 7.34, 0.69], [0.95, 3.61, 1.12], [6.22, 1.78, 8.27], [9.38, 8.07, 6.43], [9.33, 9.22, 10.23], [5.53, 1.97, 2.7], [7.57, 2.94, 11.03], [8.91, 5.57, 9.11], [4.56, 6.66, 1.6], [3.5, 9.31, 0.65], [5.37, 5.14, 10.16], [7.1, 9.64, 7.75], [10.07, 0.97, 1.2], [10.87, 6.21, 0.66], [7.27, 4.93, 6.81], [3.55, 4.9, 7.54], [0.52, 10.56, 5.44], [1.64, 7.44, 6.82], [2.63, 5.29, 4.36], [2.41, 0.48, 2.44], [1.47, 10.29, 9.06]], "W": [[10.64, 2.88, 4.46]]}}, "density": {"method": "The volume that VASP's r²SCAN+rVV10 gave after the learned potential's quench.", "known_error": "It was 4% from the measured density (root mean square) in 45 oxide glasses and dense films.", "g_per_cm3": 7.66}, "thermal_conductivity": {"method": "Calculated by the harmonic theory of Allen and Feldman, in r²SCAN+rVV10 without spin, by our plane-wave PAW DFT code. That relaxed the cell's atoms again at its volume, to 0.003 eV/Å, and found its force constants by perturbation theory, at 500 eV and Γ. They were interpolated to 4×4×4 wavevectors, with the long-ranged forces of the Born charges. A mode's diffusivity sums its couplings to the others by the heat flux, and we gave that sum's delta function a Gaussian's standard deviation of 1.1 meV, which is four spacings of the lower half of the modes. The modes have Bose–Einstein statistics, and the structure is frozen at every temperature. Anharmonicity, the long free paths of sound waves, any electrons' heat and a film's interfaces are left out.", "known_error": "It usually reads low, and it failed its check on films. For about 55 bulk oxide glasses at room temperature, it gave a median 0.8 of the measured value, and 0.65 to 1.1 for eight in ten. About a quarter of those were measured as diffusivities, which we multiplied by our own heat capacities. For 19 oxide and nitride films the median was 0.8 too, but that range was 0.5 to 1.6, and it predicted the changes between one laboratory's films no better than assuming none. In–Zn and In–Ga–Zn oxides read 0.45 to 0.75, and no oxide of Hf or Zr could be checked. Other temperatures are nearly unchecked, and the cold values can be much lower still, as Si₃N₄'s was at 100 K.", "cautions": ["Some of these results are doubtful; see the notes after them."], "at_300_k_w_per_m_k": 0.619, "along_x_y_and_z_at_300_k_w_per_m_k": [0.628, 0.688, 0.542], "by_temperature_w_per_m_k": {"100 K": 0.306, "150 K": 0.419, "200 K": 0.506, "250 K": 0.571, "300 K": 0.619, "400 K": 0.683, "500 K": 0.72, "600 K": 0.743}, "notes_on_the_results": {"cautions": ["In this cell, some interpolated modes away from Γ are imaginary, and are left out."]}}, "dielectric_response": {"method": "Perturbation theory in r²SCAN+rVV10 by our DFT code, on a shifted 2×2×2 mesh, with the ions' part from the harmonic modes at Γ. One soft mode can dominate that part in a cell.", "known_error": "These weren't themselves checked against measurements. In 356 oxide cells both constants were a median 2% above those of a method in VASP, whose static constant erred by about 25% against measured oxides. That one was 1.6 to 1.8 times too high for five of nine films with much La or Zr, and only 0.4 to 0.6 of the four highest measured constants, those of Nb₂O₅, SrTa₂O₆, LaLuO₃ and a bismuth borate.", "electronic_dielectric_constant": 4.4, "static_dielectric_constant": 21.6, "mean_born_charges_e": {"Al": 3.28, "Bi": 4.49, "O": -2.47, "Ta": 6.05, "W": 5.62}}, "run_times": ["r²SCAN+rVV10 relaxation, perturbation theory with a field and Allen–Feldman sums in our DFT code (100 atoms): 771 s on 16 vCPUs (AMD EPYC)."]}